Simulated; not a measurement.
{"formula": "Ca3ZnAl3", "space_group": "C2/m", "property": "Bader charges", "method": {"name": "r²SCAN, with Bader's analysis of the density", "program": "our DFT code", "known_error": "In our tests on over 100 crystals, our DFT code's and VASP's mean charges of an element differed by 0.01 e in the median, and by about 0.3 e at most, in perchlorates, where our DFT code's match a calculation with all the electrons."}, "notes": ["Sites are numbered by element in the order of the structure's list, and are given only where an element's atoms differ by 0.05 e or more.", "A Bader charge is not an oxidation state: in a salt it's usually smaller, and in an alloy it also counts how the atoms share the space.", "Our own script averages the atoms' charges, and gives any maximum of the density on a bond between two like atoms of a non-metal or metalloid to those atoms.", "Electrons between the atoms, as in an electride, count as an atom's unless the density has a maximum there."], "structure": {"cell": {"a": 11.124, "b": 4.536, "c": 15.047, "beta": 110.51}, "sites": [["Ca", "4i", 0.0369, 0, 0.3856], ["Ca", "4i", 0.106, 0, 0.9213], ["Ca", "4i", 0.2508, 0, 0.2307], ["Zn", "4i", 0.2522, 0, 0.6028], ["Al", "4i", 0.3644, 0, 0.4594], ["Al", "4i", 0.3995, 0, 0.9218], ["Al", "4i", 0.4516, 0, 0.7629]], "relaxed_in": "r²SCAN", "starting_structure": "a calculated one from the Alexandria database"}, "values": {"mean_charges_e": {"Ca": 1.33, "Zn": -1.24, "Al": -0.91}, "charges_of_unlike_sites_e": {"Al1": -0.24, "Al2": -1.37, "Al3": -1.14}, "mean_basin_volumes_Å3": {"Ca": 16.1, "Zn": 28.1, "Al": 33.8}}, "ground_state": {"method": "r²SCAN", "program": "our DFT code", "energy_above_hull_meV_per_atom": 47, "magnetic_order": "none"}, "run_times": {"this_property": ["Our DFT code, r²SCAN single point with Bader charges (14 atoms, 288 k-points): 15 s on 16 vCPUs (AMD EPYC)."]}}